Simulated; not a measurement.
{"series": "On oxides, a metal atom takes 1 hfac", "what_changes": "the surface", "about": "These values are gathered from the members' own records, and the series may have further members that aren't given here. A pair of members is compared in the methods that have both. The methods disagree on it if two put it in opposite orders, each by more than any stated margin, and it's otherwise too close to tell if one is within that margin. Signs are counted likewise. A percentage is null where the mean size is within the margin. Agreement between methods doesn't show that they're right.", "quantities": [{"quantity": "the energy to take up the last ligand from its acid, in eV", "methods_and_checks": ["A model of a step in thermal atomic layer etching. Materials and reagents are varied systematically, so this pair needn't be a known or workable etch. Each value is the energy of its equation's right side less the left, so a large positive one is a very unfavourable step. What isn't in square brackets is a gas. Each gas is the one written molecule, though some would condense or form dimers, as those of Al and Ga do strongly. Plane-wave PAW DFT, with no zero-point terms. Learned potentials proposed the structures, r²SCAN+rVV10 converged them, and any other method is a single point on those. RPBE has no dispersion term, so can put a state that dispersion binds, as it does a large adsorbed molecule, far too high. This sort missed our check against whether acetylacetone etches oxide powders continuously, a little or not at all, which tests only an order. Over 9 cases, the energy of an atom's whole removal from one flat face in r²SCAN+rVV10 put 7 of 20 like pairs (35%) in the measured order, where the mark was 75% and chance gives 50%. So these energies alone don't tell which oxides an acid etches. No other acid was tested. Split afterwards, 4 of 6 pairs of one valence were right, but only 3 of the other 14. The likely reason is that these energies lack the entropy of the gas that is used up, and so favour a metal that takes more ligands. With two or more ligands on the atom, one search alone can miss a far lower form. "], "members": [{"member": "amorphous SiO₂ with 1.4 free OH per nm²", "note": "[surface] + Hhfac → [Si with 1 hfac, 1 H]. hfac is hexafluoroacetylacetonate. The reacting Si is in a strained three-membered ring, so it's probably more reactive than most of a silica surface. The whole face can rebuild to a lower form. Its own record lists a doubt.", "r²SCAN+rVV10": -2.13, "HSE06-D3(BJ)": -2.01, "rev-vdW-DF2": -1.72, "RPBE": -0.31, "ωB97M-V": -2.0}, {"member": "bare CaO(100)", "note": "[surface] + Hhfac → [Ca with 1 hfac, 1 H]. hfac is hexafluoroacetylacetonate.", "r²SCAN+rVV10": -3.15, "HSE06-D3(BJ)": -3.07, "rev-vdW-DF2": -2.68, "RPBE": -1.4, "ωB97M-V": -3.14}, {"member": "bare CoO(100)", "note": "[surface] + Hhfac → [Co with 1 hfac, 1 H]. hfac is hexafluoroacetylacetonate. HSE06-D3(BJ) and rev-vdW-DF2 are less sure here.", "r²SCAN+rVV10": -2.08, "HSE06-D3(BJ)": -1.63, "rev-vdW-DF2": -1.51}, {"member": "bare Cr₂O₃(01-12)", "note": "[surface] + Hhfac → [Cr with 1 hfac, 1 H]. hfac is hexafluoroacetylacetonate.", "r²SCAN+rVV10": -3.17, "HSE06-D3(BJ)": -2.91, "rev-vdW-DF2": -2.45, "RPBE": -0.89, "ωB97M-V": -3.32}, {"member": "bare CuO(111)", "note": "[surface] + Hhfac → [Cu with 1 hfac, 1 H]. hfac is hexafluoroacetylacetonate. RPBE and rev-vdW-DF2 are less sure here. Its own record lists a doubt.", "r²SCAN+rVV10": -2.42, "HSE06-D3(BJ)": -2.31, "rev-vdW-DF2": -1.44, "RPBE": -0.08}, {"member": "bare Cu₂O(111)", "note": "[surface] + Hhfac → [Cu with 1 hfac, 1 H]. hfac is hexafluoroacetylacetonate. Its own record lists a doubt.", "r²SCAN+rVV10": -1.71, "HSE06-D3(BJ)": -1.58, "rev-vdW-DF2": -1.22, "RPBE": -0.04}, {"member": "bare MgO(100)", "note": "[surface] + Hhfac → [Mg with 1 hfac, 1 H]. hfac is hexafluoroacetylacetonate.", "r²SCAN+rVV10": -2.21, "HSE06-D3(BJ)": -2.11, "rev-vdW-DF2": -1.67, "RPBE": -0.18, "ωB97M-V": -2.17}, {"member": "bare NiO(100)", "note": "[surface] + Hhfac → [Ni with 1 hfac, 1 H]. hfac is hexafluoroacetylacetonate. HSE06-D3(BJ) is less sure here.", "r²SCAN+rVV10": -2.08, "HSE06-D3(BJ)": -1.66, "rev-vdW-DF2": -1.32, "RPBE": 0.65, "ωB97M-V": -2.05}, {"member": "bare amorphous Al₂O₃", "note": "[surface] + Hhfac → [Al with 1 hfac, 1 H]. hfac is hexafluoroacetylacetonate. Its own record lists a doubt.", "r²SCAN+rVV10": -3.15, "HSE06-D3(BJ)": -2.91, "rev-vdW-DF2": -2.87, "RPBE": -1.82, "ωB97M-V": -3.14}, {"member": "bare amorphous HfO₂", "note": "[surface] + Hhfac → [Hf with 1 hfac, 1 H]. hfac is hexafluoroacetylacetonate. By a learned potential, the surface with 1 hfac on its Hf atom and 1 H on its O atoms is metastable by about 1.4 eV. Its own record lists a doubt.", "r²SCAN+rVV10": -3.4, "HSE06-D3(BJ)": -3.37, "rev-vdW-DF2": -2.92, "RPBE": -1.66, "ωB97M-V": -3.49}, {"member": "bare anatase TiO₂(101)", "note": "[surface] + Hhfac → [Ti with 1 hfac, 1 H]. hfac is hexafluoroacetylacetonate.", "r²SCAN+rVV10": -1.53, "HSE06-D3(BJ)": -1.47, "rev-vdW-DF2": -1.14, "RPBE": 0.14, "ωB97M-V": -1.52}, {"member": "bare bixbyite In₂O₃(111)", "note": "[surface] + Hhfac → [In with 1 hfac, 1 H]. hfac is hexafluoroacetylacetonate. By DFT, the surface with 1 hfac on its In atom and 1 H on its O atoms is metastable by about 0.4 eV.", "r²SCAN+rVV10": -2.7, "HSE06-D3(BJ)": -2.41, "rev-vdW-DF2": -1.92, "RPBE": -0.27, "ωB97M-V": -2.8}, {"member": "bare bixbyite Sc₂O₃(111)", "note": "[surface] + Hhfac → [Sc with 1 hfac, 1 H]. hfac is hexafluoroacetylacetonate. By a learned potential, the surface with 1 hfac on its Sc atom and 1 H on its O atoms is metastable by about 0.4 eV.", "r²SCAN+rVV10": -2.84, "HSE06-D3(BJ)": -2.74, "rev-vdW-DF2": -2.31, "RPBE": -0.81, "ωB97M-V": -2.94}, {"member": "bare bixbyite Y₂O₃(111)", "note": "[surface] + Hhfac → [Y with 1 hfac, 1 H]. hfac is hexafluoroacetylacetonate. By a learned potential, the surface with 1 hfac on its Y atom and 1 H on its O atoms is metastable by about 0.5 eV.", "r²SCAN+rVV10": -3.72, "HSE06-D3(BJ)": -3.53, "rev-vdW-DF2": -3.17, "RPBE": -1.63, "ωB97M-V": -3.88}, {"member": "bare hexagonal La₂O₃(0001)", "note": "[surface] + Hhfac → [La with 1 hfac, 1 H]. hfac is hexafluoroacetylacetonate.", "r²SCAN+rVV10": -2.38, "HSE06-D3(BJ)": -2.34, "rev-vdW-DF2": -1.91, "RPBE": -0.55, "ωB97M-V": -2.45}, {"member": "bare monoclinic HfO₂(-111)", "note": "[surface] + Hhfac → [Hf with 1 hfac, 1 H]. hfac is hexafluoroacetylacetonate.", "r²SCAN+rVV10": -3.23, "HSE06-D3(BJ)": -3.0, "rev-vdW-DF2": -2.62, "RPBE": -0.86, "ωB97M-V": -3.35}, {"member": "bare monoclinic ZrO₂(-111)", "note": "[surface] + Hhfac → [Zr with 1 hfac, 1 H]. hfac is hexafluoroacetylacetonate.", "r²SCAN+rVV10": -3.04, "HSE06-D3(BJ)": -2.89, "rev-vdW-DF2": -2.51, "RPBE": -0.78, "ωB97M-V": -3.2}, {"member": "bare rutile GeO₂(110)", "note": "[surface] + Hhfac → [Ge with 1 hfac, 1 H]. hfac is hexafluoroacetylacetonate. Its own record lists a doubt.", "r²SCAN+rVV10": -2.52, "HSE06-D3(BJ)": -2.3, "rev-vdW-DF2": -1.9, "RPBE": -0.11, "ωB97M-V": -2.64}, {"member": "bare rutile SnO₂(110)", "note": "[surface] + Hhfac → [Sn with 1 hfac, 1 H]. hfac is hexafluoroacetylacetonate. Its own record lists a doubt.", "r²SCAN+rVV10": -3.24, "HSE06-D3(BJ)": -3.05, "rev-vdW-DF2": -2.51, "RPBE": -0.92, "ωB97M-V": -3.42}, {"member": "bare rutile TiO₂(110)", "note": "[surface] + Hhfac → [Ti with 1 hfac, 1 H]. hfac is hexafluoroacetylacetonate. Its own record lists a doubt.", "r²SCAN+rVV10": -2.25, "HSE06-D3(BJ)": -2.19, "rev-vdW-DF2": -1.78, "RPBE": -0.1, "ωB97M-V": -2.34}, {"member": "bare wurtzite ZnO(10-10)", "note": "[surface] + Hhfac → [Zn with 1 hfac, 1 H]. hfac is hexafluoroacetylacetonate.", "r²SCAN+rVV10": -2.63, "HSE06-D3(BJ)": -2.46, "rev-vdW-DF2": -2.17, "RPBE": -1.02, "ωB97M-V": -2.72}, {"member": "bare α-Al₂O₃(0001)", "note": "[surface] + Hhfac → [Al with 1 hfac, 1 H]. hfac is hexafluoroacetylacetonate. By a learned potential, the surface with 1 hfac on its Al atom and 1 H on its O atoms is metastable by about 0.2 eV.", "r²SCAN+rVV10": -3.11, "HSE06-D3(BJ)": -3.02, "rev-vdW-DF2": -2.71, "RPBE": -1.6, "ωB97M-V": -3.04}, {"member": "bare α-Fe₂O₃(01-12)", "note": "[surface] + Hhfac → [Fe with 1 hfac, 1 H]. hfac is hexafluoroacetylacetonate. HSE06-D3(BJ) is less sure here.", "r²SCAN+rVV10": -2.47, "HSE06-D3(BJ)": -2.29, "rev-vdW-DF2": -1.69, "RPBE": -0.39, "ωB97M-V": -2.75}, {"member": "bare β-Ga₂O₃(010)", "note": "[surface] + Hhfac → [Ga with 1 hfac, 1 H]. With 1 hfac, 1 of the surface's own O has changed site. That state's energy includes this, on which the methods can differ much. hfac is hexafluoroacetylacetonate. By a learned potential, the surface with 1 hfac on its Ga atom and 1 H on its O atoms is metastable by about 0.4 eV. The whole face can rebuild to a lower form.", "r²SCAN+rVV10": -3.53, "HSE06-D3(BJ)": -3.41, "rev-vdW-DF2": -2.89, "RPBE": -1.81, "ωB97M-V": -3.53}]}]}